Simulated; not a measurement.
{"property": "formation energy and charge levels of a defect in a 2D semiconductor or insulator", "host": "monolayer HfSe₂ (1T)", "formula": "HfSe2", "defect": "an adatom of Cr", "symbol": "Cr_ad", "series": ["Adatoms on monolayer HfSe₂, with what is put in changing", "Monolayers with Cr as an adatom, with the host changing"], "method": "Plane-wave PAW DFT in our DFT code, on a free-standing monolayer that repeats only in its plane, with no symmetry and no vibrations. r²SCAN+rVV10 made 115 rough relaxations in a cell of 36 sites at one k-point, from different sites, remade bonds, random moves and net spins, and from the lowest neutral shapes among 120 relaxations in a learned potential. The search had no starts from the learned potential PET-MAD. In 3,051 other cases its starts gave a neutral form over 0.1 eV (4% of a typical gap) below the other first starts' in 1.0%, and such a form of another defect in 2.4%. That test covered only neutral states. r²SCAN+rVV10 relaxed the lowest few at each charge in the main cell of 108 sites at Γ, and HSE06, which has no dispersion here, relaxed the lowest few of those, and each charge's shape at the next. r²SCAN+rVV10 also tried HSE06's lowest. rev-vdW-DF2 relaxed only r²SCAN+rVV10's lowest, or failing that HSE06's. Each of these three functionals has its own lattice, which is held. Forces were brought under 0.025 eV/Å. The charges from −2 to +2 were tried. The screened hybrid is a single point on HSE06's structure. It is r²SCAN with a share of exact exchange that follows the sheet's calculated screening, from 8% at short range to 100% at long range. Spin–orbit coupling is only in the values that name it, which are single points with any moment along the normal. Each listed charge's lowest state in the main cell was tested by our DFT code's search for lower electronic states. A charged cell is corrected to a lone defect by our own form of the dielectric-slab correction (after Komsa and others, Phys. Rev. X 4, 031044), with r²SCAN+rVV10's static polarisabilities and the far atoms' potentials.", "lab_check_and_known_error": "This kind missed its lab check for levels, sites and ionisation energies, and passed it for the type of doping. The levels were measured by tunnelling in Mo and W dichalcogenides on substrates, while these sheets are free, and are themselves uncertain by 0.1 to 0.35 eV. With spin–orbit shifts added, HSE06's one-electron levels missed 21 measured depths by 0.30 eV on average (14% of the gap, against a mark of 10%), mostly by being shallower, and ordered 87% of clearly different pairs rightly. Its charge transition levels missed 12 by 0.29 eV (15%), the screened hybrid's by 0.27 (14%), and both ordered only 55% rightly. HSE06 had the measured type of doping in 24 of 26 cases, and the site, shape or spin in 10 of 14, some of them measured on thicker crystals, and two hosts' ionisation energies missed by 3% on average. Before doubtful measurements were set aside those were 25 of 29, 10 of 15 and, for three hosts, 6%. No formation energy was checked against a measurement. In r²SCAN+rVV10, and mostly in Mo and W dichalcogenides, a cell about twice as large moved formation energies and levels by 0.02 eV on average (under 1% of the mean energy or gap), though a shallow carrier's can move by 0.2. In that functional VASP repeated 49 formation energies to 0.02 eV on average (0.7% of their mean size), and 99 levels to under 0.01 eV (0.3% of the gap). In 59 cases from across this kind, a search with three times the starts found an HSE06 state that was over 0.1 eV lower (4% of a typical gap) at 10 of 195 charges, by up to 0.85 eV, though at none in a Mo or W dichalcogenide.", "definitions": "A defect counts as named while its guests stay near their sites and no other atom leaves its own by most of a bond. Other defects of the same atoms, such as swaps, weren't searched in full. Charge transition levels are thermodynamic, between the lowest shapes and spins found at each charge, and include the weakly screened energy of charging a sheet in vacuum. Of the band gaps, only the screened hybrid's and G₀W₀'s have that energy too, so a level just beyond another method's edge (a negative depth) can be inside a free sheet's gap. The screened hybrid's depths can be a few tenths of an eV too large, as its gap is mostly wider than G₀W₀'s and lacks spin–orbit coupling. A substrate or a dielectric would narrow the gap, and make donors and acceptors shallower. A carrier spreads over the cell if its mean weight on the outer half of the atoms is over 60% of that on all. A charge that is only such a carrier isn't counted, and a method that doesn't hold a charge has no value for its levels. A defect that is positive at mid-gap acts as a donor, and one that is negative as an acceptor, while a neutral one may still be a deep trap. There two charges are given where a level lies within 0.1 eV, and a neutral defect's spread carrier counts as given up. The screening length is 2π times the in-plane polarisability. One-electron levels are Kohn–Sham eigenvalues above that method's valence band, aligned by the far atoms with no charge correction. They're among the ten bands on either side of the last filled one, less those that spread over the cell. Without spin or spin–orbit coupling each holds two electrons. HSE06's solid reservoirs have r²SCAN+rVV10's cells, which are scaled to its own minimum unless they hold layers, chains or molecules. In a limit that is rich in one of the host's elements, the monolayer sets the other's, and no further compound is considered. A method in which the monolayer is unstable against its elements has no such limits. Heights count from the bent sheet, and nearest atoms are in Å from the defect's middle, with z along the normal. Moments are Hirshfeld's. A small v is a vacancy.", "notes": ["The functionals differ over magnetic metals, and HSE06 suits them least, so formation energies from metallic Cr are less sure, though the levels don't rest on that. In HSE06, r²SCAN+rVV10 and rev-vdW-DF2 that metal has 3.2, 2.4 and 0.7 μB, and a cohesion of 2.8, 3.7 and 4.3 eV an atom.", "Cr_ad(0) has another spin within 0.05 eV in HSE06, so its spin is undecided.", "Cr_ad(-1) has opposed moments in HSE06, which favours them, so it may be a broken-symmetry stand-in for the true spin state.", "Cr_ad(-2) has opposed moments in HSE06, which favours them, so it may be a broken-symmetry stand-in for the true spin state. Its largest moment is 4.1 μB there, and 4.0 in r²SCAN+rVV10."], "host_values": {"lattice_constants_Å": {"HSE06": [3.771], "r²SCAN+rVV10": [3.755], "rev-vdW-DF2": [3.75]}, "bonds_in_HSE06_Å": {"Hf–Se": [2.68]}, "band_gap_eV": {"HSE06": 1.36, "screened hybrid": 2.06, "r²SCAN+rVV10": 0.95, "rev-vdW-DF2": 0.57, "r²SCAN+rVV10 with spin–orbit coupling": 0.78, "G₀W₀ from r²SCAN, on HSE06's structure": 2.03}, "valence_band_from_the_vacuum_eV": {"HSE06": -6.14, "screened hybrid": -6.49, "r²SCAN+rVV10": -5.9, "rev-vdW-DF2": -5.69, "r²SCAN+rVV10 with spin–orbit coupling": -5.71}, "static_screening_length_in_r²SCAN+rVV10_Å": 133.8, "formation_energy_eV_per_formula_unit": {"HSE06": -4.65, "r²SCAN+rVV10": -4.4, "rev-vdW-DF2": -3.82}}, "formation_energy_when_neutral_eV": {"caution": "Some of these results are doubtful; see the notes after them.", "from bcc Cr": {"HSE06": 1.14, "r²SCAN+rVV10": 1.54, "rev-vdW-DF2": 1.9}, "notes_on_the_results": {"caution": ["In r²SCAN+rVV10 a carrier spreads over the cell, unlike in HSE06."]}}, "energy_released_as_the_free_neutral_atom_joins_the_sheet_eV": {"HSE06": 1.66, "r²SCAN+rVV10": 2.2, "rev-vdW-DF2": 2.44}, "charge_with_the_Fermi_level_at_mid_gap": {"HSE06": "+1", "screened hybrid": "+1", "r²SCAN+rVV10": "+1", "rev-vdW-DF2": "+1 or 0"}, "charges_stable_within_the_gap": {"HSE06": [1, 0], "screened hybrid": [2, 1, 0, -1]}, "charge_transition_levels": [{"transition": "(+2/+1)", "from_the_vacuum_eV": {"HSE06": -6.19, "screened hybrid": -6.22, "r²SCAN+rVV10": -6.12, "rev-vdW-DF2": -5.98, "r²SCAN+rVV10 with spin–orbit coupling": -6.06}, "above_the_valence_band_eV": {"HSE06": -0.05, "screened hybrid": 0.27, "r²SCAN+rVV10": -0.23, "rev-vdW-DF2": -0.29, "r²SCAN+rVV10 with spin–orbit coupling": -0.34}, "below_the_conduction_band_eV": {"HSE06": 1.41, "screened hybrid": 1.78, "r²SCAN+rVV10": 1.18, "rev-vdW-DF2": 0.85, "r²SCAN+rVV10 with spin–orbit coupling": 1.12}}, {"transition": "(+1/0)", "caution": "Some of these results are doubtful; see the notes after them.", "from_the_vacuum_eV": {"HSE06": -5.04, "screened hybrid": -5.06, "r²SCAN+rVV10": -5.18, "rev-vdW-DF2": -5.36, "r²SCAN+rVV10 with spin–orbit coupling": -5.16}, "above_the_valence_band_eV": {"HSE06": 1.1, "screened hybrid": 1.43, "r²SCAN+rVV10": 0.72, "rev-vdW-DF2": 0.33, "r²SCAN+rVV10 with spin–orbit coupling": 0.55}, "below_the_conduction_band_eV": {"HSE06": 0.26, "screened hybrid": 0.62, "r²SCAN+rVV10": 0.23, "rev-vdW-DF2": 0.24, "r²SCAN+rVV10 with spin–orbit coupling": 0.23}, "notes_on_the_results": {"caution": ["In r²SCAN+rVV10 and r²SCAN+rVV10 with spin–orbit coupling a carrier spreads over the cell, unlike in HSE06."]}}, {"transition": "(0/-1)", "caution": "Some of these results are doubtful; see the notes after them.", "from_the_vacuum_eV": {"HSE06": -4.74, "screened hybrid": -4.75, "rev-vdW-DF2": -5.05}, "above_the_valence_band_eV": {"HSE06": 1.4, "screened hybrid": 1.74, "rev-vdW-DF2": 0.64}, "below_the_conduction_band_eV": {"HSE06": -0.04, "screened hybrid": 0.31, "rev-vdW-DF2": -0.07}, "notes_on_the_results": {"caution": ["The defect overlaps its images, so this value depends on the cell's size."]}}, {"transition": "(-1/-2)", "caution": "Some of these results are doubtful; see the notes after them.", "from_the_vacuum_eV": {"HSE06": -4.41, "screened hybrid": -4.44, "rev-vdW-DF2": -4.73}, "above_the_valence_band_eV": {"HSE06": 1.72, "screened hybrid": 2.06, "rev-vdW-DF2": 0.96}, "below_the_conduction_band_eV": {"HSE06": -0.36, "screened hybrid": 0.0, "rev-vdW-DF2": -0.39}, "notes_on_the_results": {"caution": ["The defect overlaps its images, so this value depends on the cell's size."]}}], "agreement_of_the_methods": "HSE06, r²SCAN+rVV10 and rev-vdW-DF2 agree on the sign of the formation energy from the elements, and span 0.76 eV, or 40% of the largest. HSE06, screened hybrid, r²SCAN+rVV10 and rev-vdW-DF2 agree on its charge at mid-gap, though a level lies close to there. From the vacuum, the 4 functionals' (+2/+1) levels span 0.24 eV, or 18% of HSE06's gap. From the vacuum, the 4 functionals' (+1/0) levels span 0.32 eV, or 23% of HSE06's gap. From the vacuum, the 3 functionals' (0/-1) levels span 0.31 eV, or 23% of HSE06's gap. From the vacuum, the 3 functionals' (-1/-2) levels span 0.32 eV, or 23% of HSE06's gap.", "states": [{"charge": 2, "method": "HSE06", "net_spin_μB": 4, "structure": "One Cr lies 1.12 Å beyond the sheet's outer plane of atoms, in line with a site of Se on the sheet's far side along the normal, with 3 Se at 2.43, 2.46 and 2.48 Å and 3 Hf at 3.53 and 3.58 (×2) Å.", "largest_moments_μB": ["Cr 3.85"], "Bader_charges_e": ["Cr +1.14"], "one_electron_levels_in_the_gap_eV": {"HSE06": ["0.89: up, empty, 57% on Cr, 31% on Se, 12% on Hf"], "r²SCAN+rVV10 with spin–orbit coupling": ["0.20: empty"]}, "charge_correction_eV": 1.96, "nearest_atoms": ["Cr 0.00 0.00 2.64", "Se 1.88 1.08 1.54", "Se 0.04 -2.21 1.55", "Se -1.91 1.14 1.56", "Hf -1.94 -1.11 -0.10", "Hf -0.01 2.26 -0.13", "Hf 1.96 -1.13 -0.14"], "next_states_found": [{"higher_by_eV": {"HSE06": 0.08}, "net_spin_μB": 4, "structure": "One Cr lies 1.27 Å beyond the sheet's outer plane of atoms, in line with a site of Hf along the normal, with 3 Se at 2.44 and 2.51 (×2) Å and 1 Hf at 3.12 Å."}]}, {"charge": 1, "method": "HSE06", "net_spin_μB": 5, "structure": "One Cr lies 1.04 Å beyond the sheet's outer plane of atoms, in line with a site of Se on the sheet's far side along the normal, with 3 Se at 2.51 Å and 3 Hf at 3.41 Å.", "largest_moments_μB": ["Cr 4.34", "Se 0.08", "Se 0.08", "Se 0.08", "Hf 0.06", "Hf 0.06", "Hf 0.06"], "Bader_charges_e": ["Cr +0.85"], "one_electron_levels_in_the_gap_eV": {"HSE06": ["0.10 (×2): up, filled, 72% on Se, 21% on Cr, 7% on Hf"], "r²SCAN+rVV10 with spin–orbit coupling": ["0.13: filled"]}, "charge_correction_eV": 0.52, "nearest_atoms": ["Cr 0.00 0.00 2.66", "Se 1.98 1.15 1.65", "Se 0.00 -2.29 1.65", "Se -1.99 1.15 1.65", "Hf 1.92 -1.11 0.08", "Hf 0.00 2.22 0.08", "Hf -1.92 -1.11 0.08", "Se 0.00 0.00 -1.41"], "next_states_found": [{"higher_by_eV": {"HSE06": 0.08}, "net_spin_μB": 5, "structure": "One Cr lies 1.38 Å beyond the sheet's outer plane of atoms, in line with a site of Hf along the normal, with 3 Se at 2.60 Å and 1 Hf at 3.05 Å."}]}, {"charge": 0, "method": "HSE06", "net_spin_μB": 4, "structure": "One Cr lies 0.97 Å beyond the sheet's outer plane of atoms, in line with a site of Se on the sheet's far side along the normal, with 3 Se at 2.48 Å and 3 Hf at 3.32 and 3.35 (×2) Å.", "largest_moments_μB": ["Cr 4.29", "Se 0.08", "Se 0.08", "Se 0.08"], "Bader_charges_e": ["Cr +0.83"], "one_electron_levels_in_the_gap_eV": {"HSE06": ["0.09 (×2): up, filled, 74% on Se, 18% on Cr, 8% on Hf", "1.16: down, filled, 61% on Hf, 37% on Se"], "r²SCAN+rVV10 with spin–orbit coupling": ["0.12: filled"]}, "nearest_atoms": ["Cr 0.00 0.00 2.59", "Se -1.98 1.17 1.65", "Se 0.02 -2.30 1.65", "Se 2.00 1.15 1.65", "Hf -1.89 -1.09 0.08", "Hf 0.01 2.21 0.08", "Hf 1.92 -1.10 0.08", "Se 0.01 0.00 -1.43"], "next_states_found": [{"higher_by_eV": {"HSE06": 0.04}, "net_spin_μB": 6, "structure": "One Cr lies 0.99 Å beyond the sheet's outer plane of atoms, in line with a site of Se on the sheet's far side along the normal, with 3 Se at 2.49 Å and 3 Hf at 3.37 Å."}, {"higher_by_eV": {"HSE06": 0.1}, "net_spin_μB": 4, "structure": "One Cr lies 1.35 Å beyond the sheet's outer plane of atoms, in line with a site of Hf along the normal, with 3 Se at 2.59 Å and 1 Hf at 3.01 Å."}]}, {"charge": -1, "method": "HSE06", "net_spin_μB": 3, "structure": "One Cr lies 0.92 Å beyond the sheet's outer plane of atoms, in line with a site of Se on the sheet's far side along the normal, with 3 Se at 2.48 Å and 3 Hf at 3.27 (×2) and 3.30 Å.", "largest_moments_μB": ["Cr 4.22", "Hf -0.11", "Hf -0.07", "Hf -0.07", "Se 0.07", "Se 0.07", "Se 0.06"], "Bader_charges_e": ["Cr +0.80"], "one_electron_levels_in_the_gap_eV": {"HSE06": ["1.13 (×2): down, filled, 60% on Hf, 37% on Se"]}, "charge_correction_eV": 0.34, "nearest_atoms": ["Cr 0.00 0.00 2.54", "Se 2.00 1.15 1.67", "Se -0.02 -2.32 1.68", "Se -2.02 1.14 1.68", "Hf -0.01 2.18 0.10", "Hf 1.88 -1.10 0.10", "Hf -1.91 -1.10 0.09", "Se -0.01 0.00 -1.44"]}, {"charge": -2, "method": "HSE06", "net_spin_μB": 2, "structure": "One Cr lies 0.87 Å beyond the sheet's outer plane of atoms, in line with a site of Se on the sheet's far side along the normal, with 3 Se at 2.46 Å and 3 Hf at 3.22 Å.", "largest_moments_μB": ["Cr 4.14", "Hf -0.14", "Hf -0.14", "Hf -0.14", "Hf -0.13", "Hf -0.13", "Hf -0.13"], "Bader_charges_e": ["Cr +0.77"], "one_electron_levels_in_the_gap_eV": {"HSE06": ["1.06: down, filled, 59% on Hf, 37% on Se", "1.12 (×2): down, filled, 61% on Hf, 37% on Se"], "r²SCAN+rVV10 with spin–orbit coupling": ["0.12: filled", "0.65 (×3): filled"]}, "charge_correction_eV": 1.58, "nearest_atoms": ["Cr 0.00 0.00 2.51", "Se 2.01 1.16 1.70", "Se 0.00 -2.32 1.70", "Se -2.01 1.16 1.70", "Hf 1.87 -1.08 0.12", "Hf 0.00 2.16 0.12", "Hf -1.87 -1.08 0.11", "Se 0.00 0.00 -1.45"]}], "lowest_neutral_shapes_of_the_search": [{"method": "r²SCAN+rVV10, roughly, in the small cell", "above_the_lowest_eV": 0.0, "net_spin_μB": 4, "structure": "One Cr lies 0.80 Å beyond the sheet's outer plane of atoms, in line with a site of Se on the sheet's far side along the normal, with 3 Se at 2.44 Å and 3 Hf at 3.14 (×2) and 3.17 Å."}, {"method": "r²SCAN+rVV10, roughly, in the small cell", "above_the_lowest_eV": 0.21, "net_spin_μB": 4, "structure": "One Cr lies 1.21 Å beyond the sheet's outer plane of atoms, in line with a site of Hf along the normal, with 3 Se at 2.51 and 2.53 (×2) Å and 1 Hf at 2.86 Å."}, {"method": "r²SCAN+rVV10, roughly, in the small cell", "above_the_lowest_eV": 1.31, "net_spin_μB": 0, "structure": "One Cr lies 0.43 Å beyond the sheet's outer plane of atoms, in line with a site of Se on the sheet's far side along the normal, with 3 Se at 2.34 Å and 3 Hf at 2.81 (×2) and 2.83 Å."}, {"method": "r²SCAN+rVV10, roughly, in the small cell", "above_the_lowest_eV": 2.06, "net_spin_μB": 0, "structure": "One Cr lies 0.72 Å beyond the sheet's outer plane of atoms, in line with a site of Hf along the normal, with 3 Se at 2.36 Å and 1 Hf at 2.38 Å."}], "run_times": ["r²SCAN+rVV10 single point in our DFT code (36 atoms): 17 s on 4 vCPUs (AMD EPYC).", "r²SCAN+rVV10 rough relaxations of the search, up to eight in turn, in our DFT code, 22 runs (37 atoms): 52 to 2,876 s each on 4 vCPUs (AMD EPYC 9755).", "relaxations with a learned potential, and not DFT (37 atoms): 6 s on one shared H100.", "r²SCAN+rVV10 single point in our DFT code, 6 runs (108 to 109 atoms): 53 to 420 s each on 16 vCPUs (AMD EPYC, AMD EPYC 9755).", "r²SCAN+rVV10 relaxation in our DFT code, 16 runs (109 atoms): 329 to 1,216 s each on 16 vCPUs (AMD EPYC 9755, Intel Xeon 6975P-C, Intel Xeon Platinum 8259CL, Intel Xeon Platinum 8375C).", "HSE06 single point in our DFT code (108 atoms): 14 s on one H200.", "HSE06 relaxation in our DFT code, 17 runs (109 atoms): 22 to 53 s each on one H100.", "HSE06 search for a lower electronic state in our DFT code, 7 runs (109 atoms): 57 to 122 s each on one H100.", "r²SCAN+rVV10 search for a lower electronic state in our DFT code, 4 runs (109 atoms): 693 to 1,033 s each on 16 vCPUs (AMD EPYC 9755).", "screened hybrid single point in our DFT code (108 atoms): 35 s on one H200.", "screened hybrid single point with a search for a lower electronic state in our DFT code, 5 runs (109 atoms): 133 to 231 s each on one H100.", "rev-vdW-DF2 single point in our DFT code (108 atoms): 38 s on 16 vCPUs (AMD EPYC).", "rev-vdW-DF2 relaxation with a search for a lower electronic state in our DFT code, 5 runs (109 atoms): 503 to 691 s each on 16 vCPUs (AMD EPYC 9755).", "r²SCAN+rVV10 spin–orbit single point in our DFT code (108 atoms): 21 s on one H100.", "r²SCAN+rVV10 spin–orbit single point with a search for a lower electronic state in our DFT code, 4 runs (109 atoms): 50 to 71 s each on one H100."]}